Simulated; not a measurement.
{"formula": "Sr2CaWO6", "space_group": "Pmmn", "property": "band gap", "method": {"name": "HSE06, without phonons or spin–orbit coupling, but for the values that name the coupling", "program": "dft"}, "notes": ["HSE06's band edges were sought on its k-mesh, at points where the ground state's bands lie at or near their edges, and where its own levels pointed to a narrower gap. So a place that symmetry doesn't fix is usually taken from those bands, and is only rough.", "The change that spin–orbit coupling makes to the gap is from HSE06 made self-consistent with it.", "Coordinates of k are in the reciprocal axes of the conventional cell.", "The remaining notes are on the crystal's structure and ground state.", "A real form can lie above another if it is made at high pressure or temperature. DFT can also misrank two forms, as r²SCAN puts rutile above anatase, and hcp Co above bcc."], "structure": {"origin_choice": 2, "cell": {"a": 5.78, "b": 8.243, "c": 5.98}, "sites": [["Sr", "4e", 0.25, 0.0115, 0.2105], ["Ca", "2a", 0.25, 0.25, 0.731], ["W", "2b", 0.25, 0.75, 0.7589], ["O", "4e", 0.25, 0.5186, 0.7777], ["O", "4f", 0.5089, 0.25, 0.4519], ["O", "4f", 0.5191, 0.25, 0.0019]], "relaxed_in": "r²SCAN", "starting_structure": "a calculated one from the Materials Project"}, "values": {"band_gap_eV": 4.32, "gap_type": "indirect, but nearly direct", "valence_top_at": "Γ", "conduction_bottom_at": "near k = (0.46, 0, 0.48)", "least_direct_gap_eV": 4.34, "least_direct_gap_at": "Γ", "band_gap_with_spin_orbit_eV": 4.31, "least_direct_gap_with_spin_orbit_eV": 4.33}, "measured": ["Measured on Sr2CaWO6 (double perovskite, P21/c): band gap 3.51 eV (powder, optical gap quoted from earlier work).", "Measured on Sr2CaWO6 (P21/c): band gap 3.6 eV (powder, diffuse reflectance).", "Measured on Sr2CaWO6 (P21/c): optical gap 3.6 eV (at room temperature, from the onset of optical absorption)."], "ground_state": {"method": "r²SCAN", "program": "dft", "energy_above_hull_meV_per_atom": 65, "band_gap_eV": 3.31, "band_gap_with_spin_orbit_eV": 3.29, "magnetic_order": "none"}, "notes_on_the_results": {"notes": ["The remaining notes are on the crystal's structure and ground state.", "The crystal's relaxation began in space group Pmm2 with 20 atoms in the primitive cell, and ended within 0.03 Å of the higher symmetry of space group Pmmn.", "The crystal lies 65 meV per atom above another structure of this formula, a measured one (COD 2104688) in space group P2_1/c."], "on_the_method": {"known_error": "In our tests on 35 oxides of early transition metals to which it gave over 4 eV, HSE06's gap was always wider than the measured one, mostly an edge of absorption, by 1.0 eV on average."}}, "run_times": {"this_property": ["HSE06 single point with band energies, 2 runs (20 atoms): 27 s (24 k-points, bands at 7 k-points) and 29 s (18 k-points, bands at 1 k-point) on 16 vCPUs (Intel Xeon).", "HSE06+SOC single point with band energies (20 atoms, 18 k-points, bands at 1 k-point): 81 s on 32 vCPUs (Intel Xeon).", "Together these used 58 vCPU-minutes."]}}